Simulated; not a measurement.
{"formula": "K2AuH", "space_group": "Cmcm", "property": "Mössbauer parameters", "of": {"nucleus": "197Au"}, "method": {"name": "r²SCAN+rVV10", "program": "dft", "known_error": "Those of linear gold(I) were 11 to 38% too small, and those of square-planar gold(III) up to 1.9 mm/s off, most of all where the measured one is near zero."}, "notes": ["Spin–orbit coupling is left out, which can move the gradients at and beside Au. In our tests it moved some heavy elements' by next to nothing, and Bi's in Bi₂Se₃ by over half.", "The line was fitted to shifts from −1.47 to +2.45 mm/s, so one outside that range may be further off."], "caution": "The crystal's structure or ground state is in some doubt; see the notes after the results.", "structure": {"cell": {"a": 4.325, "b": 23.187, "c": 4.471}, "sites": [["K", "4c", 0, 0.0763, 0.25], ["K", "4c", 0, 0.3094, 0.25], ["Au", "4c", 0, 0.4618, 0.25], ["H", "4c", 0, 0.1931, 0.25]], "relaxed_in": "r²SCAN+rVV10", "starting_structure": "a calculated one from the Alexandria database"}, "values": {"sites": {"Au": {"isomer_shift_mm_per_s": null, "quadrupole_splitting_mm_per_s": 2.06, "Vzz_1e21_V_per_m2": 19.4, "asymmetry": 0.09, "Vzz_axis": "along a"}}}, "ground_state": {"method": "r²SCAN+rVV10", "program": "dft", "energy_above_hull_meV_per_atom": 41, "magnetic_order": "none"}, "notes_on_the_results": {"notes": ["The parameters are for atoms at rest. Velocities are for the γ ray of 77.3 keV. The splitting has the sign of eQVzz, for the ground level's tabulated quadrupole moment Q of +547 mb (Stone, IAEA, INDC(NDS)-0833, 2021).", "At Au the isomer shift comes out as +7.33 mm/s.", "By Löwdin's projections in the DFT code, Au's d orbitals hold 9.91 electrons, and dxy + dx²−y² − (dxz + dyz)/2 − dz² is −0.01, with z along the axis of Vzz. These counts move charge from anions to cations, so they compare only between sites with like neighbours, and to about 0.03 electron. A positive imbalance makes Vzz more positive, but uneven p orbitals, which aren't counted, often outweigh it.", "The isomer shift is against a source in Pt, from the density at the nucleus by a straight line that is fitted to the measured shifts of 12 sites. It misses those by nearly a fifth of their range, so the shift isn't given as a value.", "The remaining notes are on the crystal's structure and ground state.", "At its size, the gap in r²SCAN+rVV10 is typically 20 to 40% too narrow, by our tests, and can be under half the real one."]}, "run_times": {"this_property": ["r²SCAN+rVV10 single point with electric field gradients (8 atoms, 243 k-points): 20 s on 4 vCPUs (Intel Xeon).", "r²SCAN+rVV10 single point (8 atoms, 243 k-points): 31 s on 4 vCPUs (Intel Xeon).", "Together these used 3.4 vCPU-minutes."]}}